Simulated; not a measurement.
{"fragment": "SiHBr2", "formula": "SiHBr2", "face": "W(110)", "about": "Part of a network of reactions for the thermal atomic layer deposition of W on itself. The slab was cut from the crystal at rev-vdW-DF2's lattice (a = 3.172 Å), and is 6.7 Å thick, with its lowest 50% of atoms held. In rev-vdW-DF2's tests of this slab with Cl, CO and an adatom, a finer k-mesh than the energies' moved an energy of adsorption by up to 0.04 eV (2.1%), a wider cell (where the site was the same) by 0.010 eV (0.5%), and more held layers by 0.02 eV (0.8%), where the percentages are of those energies' mean size.", "method": "Plane-wave PAW DFT. rev-vdW-DF2 made the structures and vibrations, from starts that learned potentials proposed, and r²SCAN+rVV10, optB88-vdW and RPBE are single points on those structures. optB88-vdW is close kin to rev-vdW-DF2, so their agreement shows little, and RPBE has no dispersion, so it binds large fragments too weakly. A star marks what is adsorbed. Each fragment is alone in its cell on a clean face, where a film that grows is crowded and rough. Energies are electronic, with no zero-point energy unless they say so. The slab is W64, with its lowest 32 atoms held, in a cell of 1.14 nm² by 25 Å, with a dipole correction. Its k-mesh is 3×3 for structures and 3×3 for energies, which are extrapolated from a Gaussian smearing of 0.2 eV. Each energy had a search for lower electronic states. rev-vdW-DF2's also tested for a magnet, and the other methods have spin only where it found one. Free molecules and solids were relaxed in rev-vdW-DF2 too, in cells and meshes of their own, and each method has one cutoff for them and the slab. Atoms count as bonded within 1.22 times the sum of their covalent radii plus 0.1 Å, and hollows of different stacking aren't told apart. Wavenumbers are with the slab held still, so by the reduced mass the stretch of a bond to one of its atoms is too low, by up to about half where that atom is much the lighter.", "search": "The learned potential PET-MAD relaxed 112 starts, which were made by docking it at random sites. It then tried 64 changes to the lowest. Another learned potential relaxed 144 more starts. DFT relaxed 3 of the proposed structures.", "known_errors": ["Against 9 binding energies of H, O and small molecules on Ru, Rh and Ir, derived from measurements, the mean absolute error was 0.33 eV (29% of the mean size) in rev-vdW-DF2, 0.49 (43%) in r²SCAN+rVV10, 0.33 (29%) in optB88-vdW and 0.29 (25%) in RPBE. In rev-vdW-DF2, all of them were too strong. RPBE's error is mostly that of NH₃ and two alkanes, which it binds too weakly or not at all. In rev-vdW-DF2, 7 differences between them of over 0.2 eV (0.61 on average) were 25% off, and 100% had the right sign. So rev-vdW-DF2 missed our pass mark (0.2 eV and 25%, with differences under 50% off and 85% right in sign). Trends between faces are barely tested. No measured case had a halogen, a precursor or a large ligand, or was on Mo or a compound.", "A random 75 early fragments were searched again, about three times as hard and from another seed. In rev-vdW-DF2 that found a state over 0.1 eV lower (3% of a mean formation energy) in 6 of them, by at most 0.8 eV. The larger ones among them had had about 50 to 65 starts on PET-MAD, where later ones have 112."], "first_starts_that_became_something_else_on_PET-MAD": {"SiHBr* + Br*": 58, "SiH* + 2 Br*": 39, "2 Br* + H* + Si*": 10}, "formation_energy_eV": {"reaction": "2 HBr(g) + SiH4(g) → SiHBr2* + 2.5 H2(g)", "rev-vdW-DF2": -3.98, "r²SCAN+rVV10": -4.32, "optB88-vdW": -3.93, "RPBE": -2.99, "range": "1.33 eV, 35% of their mean size (0.39 eV without RPBE)", "signs": "agree"}, "in_rev-vdW-DF2": {"bonded": "Si to 2 W; H to 1 W; Br to 1 W", "bonds_to_the_slab_Å": {"Si2–W(s)": [2.45, 2.6], "H3–W(s)": [1.86], "Br4–W(s)": [2.69]}, "own_bonds_Å": {"Br1–Si2": 2.25, "Si2–H3": 1.68, "Si2–Br4": 2.47}, "bader_charge_e": -0.57, "bader_charges_e": {"Br1": -0.63, "Si2": 1.15, "H3": -0.55, "Br4": -0.53}, "work_function_eV": {"clean": 5.02, "with_it": 5.08}, "d_band_centre_of_the_bonded_atoms_when_clean_eV": 0.0, "largest_move_of_a_slab_atom_Å": 0.07, "wavenumbers_cm-1": "30 34 41 82 109 141 217 247 452 528 1169 1490", "structure_Å": "Br1 0.00 0.00 4.11; Si2 0.00 -1.03 2.10; H3 -1.66 -0.85 1.90; Br4 -0.29 -3.40 2.73; W(s) -1.58 -0.82 0.04; W(s) 1.26 -0.83 0.01; W(s) -0.63 -3.46 0.06"}, "doubts": ["Some of these results are doubtful; see the notes after them."], "notes_on_the_results": {"doubts": ["In DFT 1 of its 3 starts didn't stay whole, and the lowest of those became SiH* + 2 Br*, so this minimum may be a high and short-lived one, whose energy is no guide to how strongly the face binds it."]}, "run_times": ["a search for a fragment's poses with the learned potential PET-MAD (68 atoms): 663 s on 16 vCPUs (Intel Xeon).", "relaxations with a learned potential, and not DFT (68 atoms): 24 s on one shared H100.", "rev-vdW-DF2 relaxation of a slab, 4 runs (64 to 68 atoms): 78 to 892 s each on 16 vCPUs (AMD EPYC, Intel Xeon).", "rev-vdW-DF2 single point on a slab, with a search for lower electronic states, 3 runs (64 to 68 atoms): 122 to 805 s each on 16 vCPUs (AMD EPYC, Intel Xeon).", "r²SCAN+rVV10 single point on a slab, with a search for lower electronic states, 2 runs (64 to 68 atoms): 151 to 277 s each on 16 vCPUs (AMD EPYC, Intel Xeon).", "optB88-vdW single point on a slab, with a search for lower electronic states, 2 runs (64 to 68 atoms): 45 to 74 s each on 16 vCPUs (AMD EPYC).", "RPBE single point on a slab, with a search for lower electronic states, 2 runs (64 to 68 atoms): 29 to 111 s each on 16 vCPUs (AMD EPYC, Intel Xeon).", "rev-vdW-DF2 force constants of an adsorbate by finite differences in the DFT code (68 atoms): 794 s on 16 vCPUs (AMD EPYC)."]}